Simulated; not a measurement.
{"formula": "FeCo2AlC", "space_group": "P4/mmm", "property": "orbital make-up of the electronic states", "method": {"name": "r²SCAN, with Löwdin's projections of the states", "program": "our DFT code", "known_error": "In our tests on 61 crystals, our DFT code and VASP agreed within 0.05 eV on a centre and 1 point on a share nine times in ten, but another choice of orbitals often changes a share by 10 to 60% of itself, and typically moves a centre by 0.1 eV, or by 0.3 for an early metal's d and 0.7 for a metal's p."}, "notes": ["Our DFT code projects the states on free atoms' orbitals, made orthogonal by Löwdin's method, and our own script averages over energy, so counts and shares are approximate.", "A shell's centre is the mean energy of the middle 80% of its filled states, over all its element's atoms, and its marks are the means around their 10% and 90% points. Its count includes its share of the bonds, so a formally empty shell has one too.", "Energies are from the Fermi level, and states are counted down to −12 eV, or −17 for Al 3p and C 2p. A shell may have gaps between its marks, so its centre is a mean and needn't be a level. Weight in a distant band can pull a mark far out, and the centre too.", "Densities of states are of both spins, and are converged to about 5%, except beside narrow peaks and in dips. Those at the Fermi level are averaged over about 0.1 eV, so beside a steep edge they take in its tail.", "The rest of the states lies in shells that aren't named, such as most elements' outer s, or in no orbital, as between the atoms. Most metals' empty p shells aren't projected on, so their neighbours' counts and shares take in part of that weight.", "The remaining notes are on the crystal's structure and ground state.", "r²SCAN puts the magnetic metals Cr, Fe and Co too low in energy beside many of their compounds, so one that has been made can seem unstable, most of all where that element is among its competing phases.", "r²SCAN can give a metal moments that are too large, or that the real one lacks, and can choose the wrong order."], "caution": "The crystal's structure or ground state is in some doubt; see the notes after the results.", "structure": {"cell": {"a": 3.708, "c": 3.765}, "sites": [["Fe", "1a", 0, 0, 0], ["Co", "2e", 0, 0.5, 0.5], ["Al", "1c", 0.5, 0.5, 0], ["C", "1b", 0, 0, 0.5]], "relaxed_in": "r²SCAN", "starting_structure": "a calculated one from the Alexandria database"}, "values": {"filled_shells": {"Fe 3d": {"electrons_per_atom": 6.7, "centre_eV": -2.65, "lower_mark_eV": -5.5, "upper_mark_eV": -0.7}, "Co 3d": {"electrons_per_atom": 7.8, "centre_eV": -2.2, "lower_mark_eV": -5.0, "upper_mark_eV": -0.7}, "Al 3p": {"electrons_per_atom": 2.4, "centre_eV": -4.04, "lower_mark_eV": -7.8, "upper_mark_eV": -2.0}, "C 2p": {"electrons_per_atom": 3.4, "centre_eV": -6.07, "lower_mark_eV": -8.0, "upper_mark_eV": -3.4}}, "states_at_the_fermi_level_per_eV_per_atom": 0.32, "mean_states_per_eV_per_atom_in_ranges_from_the_fermi_level": {"−1.5 to 0 eV": 1.1, "−0.3 to 0 eV": 0.42, "0 to 0.3 eV": 0.34, "0 to 1.5 eV": 0.58}, "shares_at_the_fermi_level_percent": {"Co 3d": 62, "Fe 3d": 23, "C 2p": 5, "Al 3p": 5, "the rest": 5}, "states_at_the_fermi_level_per_eV_per_atom_of_its_element": {"Fe 3d": 0.38, "Co 3d": 0.5, "Al 3p": 0.08, "C 2p": 0.088}}, "ground_state": {"method": "r²SCAN", "program": "our DFT code", "energy_above_hull_meV_per_atom": 256, "magnetic_order": "antiferromagnetic"}, "notes_on_the_results": {"notes": ["Within 1.5 eV of the Fermi level the density of states, per eV and atom and averaged over about 0.1 eV, is highest (1.82) at −1.20 eV. It stays above half of that from −2.38 to −0.43 eV, which reaches beyond those 1.5 eV. Within 1.5 eV of the Fermi level it is lowest (0.31) at +1.40 eV.", "The remaining notes are on the crystal's structure and ground state.", "In its magnetic order, a distortion strains the crystal by up to 0.7% and shifts atoms by up to 0.02 Å, which is averaged out in the structure that is given."]}, "run_times": {"this_property": ["Our DFT code, r²SCAN single point with density of states (10 atoms, 490 k-points, 2,873-point k-mesh for the density of states, spin-polarised): 82 s on 16 vCPUs (Intel Xeon)."]}}